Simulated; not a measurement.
{"formula": "Nb4N3", "space_group": "I4/mmm", "property": "shifts of the vibrations at Γ with pressure", "method": {"name": "harmonic modes at Γ, from force constants by perturbation theory in r²SCAN, in cells with 2% less and more volume, with the shape and atoms relaxed", "program": "The DFT code, with our own scripts for the modes and their slopes", "known_error": "In our only test on a metal, Sb, the slope was nearly twice the measured one, while in 14 insulators without moments, half of 62 measured slopes, all under 10 cm⁻¹ per GPa, were met within 0.4."}, "notes": ["A Grüneisen parameter is −d ln ν/d ln V, and a slope is that times the frequency over the bulk modulus, both at zero pressure and 0 K.", "In our tests, two codes' Grüneisen parameters differed by up to 0.15 for lines above 170 cm⁻¹, and mostly by up to 0.4 for those from 90 to 150, and none under 90 was compared. For a line near 90 cm⁻¹ that pressure softens fast, they were −5.9 and −4.4.", "The k-points can move a metal's low modes far: in our tests a denser mesh raised one by half in one metal, and made a large imaginary one real in another."], "caution": "Some of these results are doubtful; see the notes after them.", "values": {"highest_mode_slope_cm-1_per_GPa": 3.7, "highest_mode_gruneisen_parameter": 1.84, "least_gruneisen_parameter_of_modes_from_50_cm-1": 1.0, "modes": [{"frequency_cm-1": 72, "symmetry": "A2u", "allowed_in": "infrared", "gruneisen_parameter": 5.2, "slope_cm-1_per_GPa": 1.3, "kinetic_energy_and_motion": "Nb 88%"}, {"frequency_cm-1": 142, "symmetry": "A1g", "allowed_in": "Raman", "gruneisen_parameter": 2.2, "slope_cm-1_per_GPa": 1.1, "kinetic_energy_and_motion": "Nb 100%"}, {"frequency_cm-1": 150, "symmetry": "Eu", "allowed_in": "infrared", "gruneisen_parameter": 2.4, "slope_cm-1_per_GPa": 1.2, "kinetic_energy_and_motion": "Nb 98%"}, {"frequency_cm-1": 162, "symmetry": "Eg", "allowed_in": "Raman", "gruneisen_parameter": 1.0, "slope_cm-1_per_GPa": 0.6, "kinetic_energy_and_motion": "Nb 90%"}, {"frequency_cm-1": 197, "symmetry": "Eu", "allowed_in": "infrared", "gruneisen_parameter": 1.19, "slope_cm-1_per_GPa": 0.8, "kinetic_energy_and_motion": "Nb 95%"}, {"frequency_cm-1": 211, "symmetry": "B2u", "allowed_in": "neither Raman nor infrared", "gruneisen_parameter": 2.72, "slope_cm-1_per_GPa": 1.9, "kinetic_energy_and_motion": "Nb 100%"}, {"frequency_cm-1": 446, "symmetry": "Eu", "allowed_in": "infrared", "gruneisen_parameter": 2.78, "slope_cm-1_per_GPa": 4.1, "kinetic_energy_and_motion": "N 91%; stretches Nb–N"}, {"frequency_cm-1": 504, "symmetry": "Eu", "allowed_in": "infrared", "gruneisen_parameter": 2.13, "slope_cm-1_per_GPa": 3.6, "kinetic_energy_and_motion": "N 92%; stretches Nb–N"}, {"frequency_cm-1": 514, "symmetry": "Eg", "allowed_in": "Raman", "gruneisen_parameter": 2.12, "slope_cm-1_per_GPa": 3.6, "kinetic_energy_and_motion": "N 90%; stretches Nb–N"}, {"frequency_cm-1": 521, "symmetry": "A2u", "allowed_in": "infrared", "gruneisen_parameter": 1.95, "slope_cm-1_per_GPa": 3.4, "kinetic_energy_and_motion": "N 88%; stretches Nb–N"}, {"frequency_cm-1": 548, "symmetry": "A2u", "allowed_in": "infrared", "gruneisen_parameter": 1.63, "slope_cm-1_per_GPa": 3.0, "kinetic_energy_and_motion": "N 90%; stretches Nb–N"}, {"frequency_cm-1": 606, "symmetry": "B1g", "allowed_in": "Raman", "gruneisen_parameter": 1.84, "slope_cm-1_per_GPa": 3.7, "kinetic_energy_and_motion": "N 100%; stretches Nb–N"}], "bulk_modulus_GPa": 300, "percent_change_of_axes_for_1_percent_of_volume": {"a": 0.34, "c": 0.33}}, "structure": {"cell": {"a": 4.397, "c": 8.61}, "sites": [["Nb", "4c", 0, 0.5, 0], ["Nb", "4e", 0, 0, 0.2596], ["N", "2a", 0, 0, 0], ["N", "4d", 0, 0.5, 0.25]], "relaxed_in": "r²SCAN", "starting_structure": "a calculated one from the Materials Project"}, "ground_state": {"method": "r²SCAN", "program": "dft", "energy_above_hull_meV_per_atom": 80, "magnetic_order": "none"}, "notes_on_the_results": {"notes": ["If it's really a metal, free electrons largely hide the infrared lines.", "A separate calculation of its harmonic spectrum, by frozen waves, found no imaginary mode at its own wavevectors."]}, "run_times": {"this_property": ["r²SCAN relaxation in a fixed cell, 7 runs (7 atoms, 1,024 k-points): from 7 s to 14 s (both of those: 3 steps) on 16 vCPUs, summing to 62 s.", "r²SCAN DFPT Γ-point phonons with their ground state, 3 runs (7 atoms, 1,024 k-points): 3.1 to 6.0 min each on 16 vCPUs (AMD EPYC), summing to 14 min.", "Together these used 4.0 vCPU-hours."]}}